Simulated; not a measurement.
{"formula": "Rb2Np2ZrS6", "space_group": "C2/m", "property": "magnetic ground state among collinear orders", "method": {"name": "r²SCAN+rVV10", "program": "dft", "known_error": "On compounds of Ce, Yb and the actinides in our tests, it told rightly whether a magnet has a net moment or is an antiferromagnet in 29 of 41, and gave moments to 30 of 43 that have no magnetic order."}, "notes": ["The moments are spins alone, and a site's is that within a sphere whose radius is about 0.4 of its atom's shortest bond.", "The values with spin–orbit coupling rest on a further run, with no atom moved and the spins started along c. All the others leave it out. A small change in an actinide's spin doesn't show that the coupling matters little.", "A partly filled 5f shell has several states in r²SCAN, and a calculation can end in one that is up to 0.1 eV per atom above the lowest, with another gap and another ranking of the magnetic orders.", "The moments on neptunium are the spins alone, without the orbital moment, which opposes the spin and is usually as large or larger. The real moments on neptunium, and their order, may be quite different, or they may vanish.", "r²SCAN puts the filled 5f levels of neptunium too high and the empty ones too low, so the real gap may be much wider than r²SCAN's.", "The ground state's two gaps alone don't show whether spin–orbit coupling has inverted the bands.", "With spin–orbit coupling a gap in r²SCAN+rVV10 is usually too narrow, unless the bands are inverted, so it needn't be nearer the real one than the gap without."], "caution": "Some of these results are doubtful; see the notes after them.", "structure": {"cell": {"a": 6.947, "b": 11.907, "c": 8.075, "beta": 106.9}, "sites": [["Rb", "4g", 0, 0.1706, 0], ["Np", "4h", 0, 0.334, 0.5], ["Zr", "2c", 0, 0, 0.5], ["S", "4i", 0.2454, 0, 0.3113], ["S", "8j", 0.2206, 0.1565, 0.689]], "relaxed_in": "r²SCAN+rVV10", "starting_structure": "a calculated one from the Alexandria database"}, "values": {"magnetic_order": "ferromagnetic", "kind_of_order_is_decided_in_this_method": false, "net_moment_μB_per_formula_unit": 8.0, "magnetisation_T": 0.29, "site_moments_μB": {"Np": 3.57, "Zr": 0.11}, "with_spin_orbit": {"sizes_of_spin_moments_μB": {"Np": 3.41}, "net_spin_moment_μB_per_formula_unit": 7.75}, "without_it_on_the_same_k_points": {"sizes_of_spin_moments_μB": {"Np": 3.57}, "net_spin_moment_μB_per_formula_unit": 8.0}, "list_of_orders": [{"order": "spins opposed in none of the Np–Np pairs at 3.95 Å, none at 4.01 Å and half at 8.06 Å", "energy_meV_per_magnetic_atom": -1.4}, {"order": "spins opposed in none of the Np–Np pairs at 3.95 Å, none at 4.01 Å and all at 8.06 Å", "energy_meV_per_magnetic_atom": -1.4}, {"order": "parallel spins", "energy_meV_per_magnetic_atom": 0}, {"order": "spins opposed in all of the Np–Np pairs at 3.95 Å, half at 4.01 Å and half at 8.06 Å", "energy_meV_per_magnetic_atom": 6.1}]}, "ground_state": {"method": "r²SCAN+rVV10", "program": "dft", "energy_above_hull_meV_per_atom": 19}, "notes_on_the_results": {"notes": ["By their coarse meshes of k-points, the list's energies can be several meV off.", "The magnetic order is undecided, since the lowest states are too close to rank with confidence. One of them has opposed spins and no net moment, and the values are for another.", "This is the lowest state found from 11 collinear starts. The list's distances and energies, per Np, are from rougher runs with fewer k-points, on the structure relaxed from parallel spins. With the full k-points, and relaxed only where that promised a gain, the best other state lies within 0.1 meV per Np of it. The gap depends on the order: in r²SCAN+rVV10 and on the same k-points, another state, with opposed spins and no net moment, has a gap that is 0.05 eV wider. In the rougher runs, an opposed order at −1.4 meV per Np has a gap in r²SCAN+rVV10 that is 0.11 eV wider than parallel spins'. The list leaves out further states, from +42 up.", "A run with spin–orbit coupling can settle in several states, so it was started both afresh and from the saved density of a run without the coupling. The start from the density gives the values with the coupling, since it ended 42 meV per Np atom below the fresh start, which had a gap of 0.20 eV. These starts can't rule out a still lower state. Each run that read the density was on the DFT code, and its time includes a repeat of the run that saved it."]}}